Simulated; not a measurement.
{"formula": "YRh4Bi", "space_group": "F-43m", "property": "orbital make-up of the electronic states", "method": {"name": "r²SCAN, with Löwdin's projections of the states", "program": "our DFT code", "known_error": "In our tests on 61 crystals, our DFT code and VASP agreed within 0.05 eV on a centre and 1 point on a share nine times in ten, but another choice of orbitals often changes a share by 10 to 60% of itself, and typically moves a centre by 0.1 eV, or by 0.3 for an early metal's d and 0.7 for a metal's p."}, "notes": ["Our DFT code projects the states on free atoms' orbitals, made orthogonal by Löwdin's method, and our own script averages over energy, so counts and shares are approximate.", "A shell's centre is the mean energy of the middle 80% of its filled states, over all its element's atoms, and its marks are the means around their 10% and 90% points. Its count includes its share of the bonds, so a formally empty shell has one too.", "Energies are from the Fermi level, and states are counted down to −12 eV, or −17 for Y 4d, Bi 6s and Bi 6p. A shell may have gaps between its marks, so its centre is a mean and needn't be a level. Weight in a distant band can pull a mark far out, and the centre too.", "Densities of states are of both spins, and are converged to about 5%, except beside narrow peaks and in dips. Those at the Fermi level are averaged over about 0.1 eV, so beside a steep edge they take in its tail.", "The rest of the states lies in shells that aren't named, such as most elements' outer s, or in no orbital, as between the atoms. Most metals' empty p shells aren't projected on, so their neighbours' counts and shares take in part of that weight.", "The d shell of Y is wide enough to take in part of the neighbours' states, so its weight in the filled states and at the Fermi level can be too high.", "These states are calculated without spin–orbit coupling, which would split Bi 6p."], "values": {"filled_shells": {"Y 4d": {"electrons_per_atom": 2.1, "centre_eV": -2.82, "lower_mark_eV": -6.5, "upper_mark_eV": -0.9}, "Rh 4d": {"electrons_per_atom": 8.3, "centre_eV": -2.49, "lower_mark_eV": -4.6, "upper_mark_eV": -0.6}, "Bi 6s": {"electrons_per_atom": 1.7, "centre_eV": -11.4, "lower_mark_eV": -12.2, "upper_mark_eV": -3.4}, "Bi 6p": {"electrons_per_atom": 2.9, "centre_eV": -4.42, "lower_mark_eV": -5.7, "upper_mark_eV": -1.8}}, "states_at_the_fermi_level_per_eV_per_atom": 0.48, "mean_states_per_eV_per_atom_in_ranges_from_the_fermi_level": {"−1.5 to 0 eV": 1.32, "−0.3 to 0 eV": 0.55, "0 to 0.3 eV": 0.72, "0 to 1.5 eV": 0.7}, "shares_at_the_fermi_level_percent": {"Rh 4d": 77, "Bi 6p": 6, "Y 4d": 4, "Bi 6s": 1, "the rest": 11}, "states_at_the_fermi_level_per_eV_per_atom_of_its_element": {"Y 4d": 0.13, "Rh 4d": 0.56, "Bi 6s": 0.035, "Bi 6p": 0.18}}, "structure": {"cell": {"a": 7.498}, "sites": [["Y", "4a", 0, 0, 0], ["Rh", "16e", 0.6243, 0.6243, 0.6243], ["Bi", "4c", 0.25, 0.25, 0.25]], "relaxed_in": "r²SCAN", "starting_structure": "a calculated one from the Alexandria database"}, "ground_state": {"method": "r²SCAN", "program": "our DFT code", "energy_above_hull_meV_per_atom": 76, "magnetic_order": "none"}, "notes_on_the_results": {"notes": ["Within 1.5 eV of the Fermi level the density of states, per eV and atom and averaged over about 0.1 eV, is highest (2.07) at −0.90 eV. It stays above half of that from −1.33 to −0.28 eV. Within 1.5 eV of the Fermi level it is lowest (0.28) at +0.85 eV."]}, "run_times": {"this_property": ["Our DFT code, r²SCAN single point with density of states (6 atoms, 8×8×8 k-mesh, 15×15×15 k-mesh for the density of states): 25 s on 4 vCPUs (AMD EPYC)."]}}